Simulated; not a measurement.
{"formula": "AuTeI", "space_group": "P2_1/c", "property": "a calculation that gave no result", "of": "relaxed structure and ground state", "method": {"name": "HSE06", "program": "VASP 6.6.1", "in_general": "The crystal is relaxed with density functional theory in VASP, a plane-wave PAW code, using HSE06, a hybrid functional with a quarter of exact exchange at short range, with spin. DFT starts from a learned potential's guess (PET-MAD or PET-OMat) where that lies near the starting structure, and from the starting structure too where the guess goes far. A few collinear magnetic orders are tried wherever a moment survives, and the relaxation keeps the starting symmetry unless such an order lowers it. All this is at 0 K, for perfectly ordered crystals, without zero-point energy, spin–orbit coupling, a Hubbard U or long-range dispersion forces. VASP gives the energies, forces and stresses, and our own optimiser moves the atoms and the cell, with the stress corrected for the finite cutoff."}, "notes": ["Its times may leave out other runs that it had begun."], "structure": {"relaxed_in": null, "starting_structure": "a measured one from the Crystallography Open Database", "before_relaxation": {"space_group": "P2_1/c", "cell": {"a": 7.313, "b": 7.624, "c": 7.255, "beta": 106.26}, "sites": [["Au", "4e", 0.0346, 0.1395, 0.263], ["Te", "4e", 0.172, 0.6301, 0.991], ["I", "4e", 0.3242, 0.0857, 0.1108]]}}, "notes_on_the_results": {"notes": ["The structure did not settle into a minimum in HSE06."]}, "run_times": {"this_calculation": ["VASP, r²SCAN single point, 2 runs (12 atoms, 16 k-points, spin-polarised, light settings): 5.1 to 7.8 min each on 4 vCPUs (AMD EPYC).", "The learned potential PET-OMat, finite-difference Hessian to precondition DFT's relaxation, 6 runs (12 atoms): 8 to 14 s each on 4 vCPUs (AMD EPYC), summing to 66 s.", "VASP, r²SCAN relaxation, 3 runs (12 atoms): from 4.1 min (8 k-points, 7 steps) to 7.4 min (48 k-points, 3 steps) on 16 vCPUs (AMD EPYC), summing to 19 min.", "VASP, HSE06 relaxation, unconverged (12 atoms, 4 k-points, 26 steps): 4.7 h on 16 vCPUs (Intel Xeon).", "VASP, HSE06 relaxation, 2 runs (12 atoms, 4 k-points): 55 min (8 steps) and 3.9 h (25 steps) on 16 vCPUs.", "Together these used 157 vCPU-hours."]}}